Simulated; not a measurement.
{"formula": "Si", "space_group": "Cmcm", "property": "point defect", "of": {"defect": "N on Si's site", "site": ["Si", "8f", 0, 0.0287, 0.0906]}, "method": {"name": "r²SCAN supercell at one k-point, searched from several starting structures in PBEsol, corrected for its size, and set against HSE06's band edges", "program": "VASP 6.6.1, with our DFT code for the band edges and the permittivity, and pydefect 0.10.1 for the correction", "known_error": "Twenty donors' levels were 0.15 eV from measured ones on average, but the seven deeper than 0.1 eV were 0.4 off and the worst 1.4; formation energies were 0.5 eV off for Schottky and Frenkel pairs, nearly all in halides, and a like calculation of neutral oxygen vacancies was 0.8 eV off."}, "notes": ["Charges from +1 to −1 were calculated, in a supercell of 60 atoms whose images lie 10.7 Å apart. There, at one mean-value k-point, away from Γ, VASP relaxed twelve defect structures with PBEsol, and then, with r²SCAN, the best at each charge that the defect held. A relaxation stops, often at its first step in the second functional, once it is predicted to gain under 4 meV more in the first or 8 meV in the second, and that gain is counted. One that runs out of steps may have up to 50 meV left. The size correction (after Kumagai and Oba) uses a static permittivity of 10.4 to 12.9 by axis. Of three sites it is on the one that is lowest at a charge of +1, by 0.25 and 0.46 eV in PBEsol. Its other charges were started only there, and on another site its levels may differ."], "caution": "Some of these results are doubtful; see the notes after them.", "structure": {"cell": {"a": 3.83, "b": 10.719, "c": 12.685}, "sites": [["Si", "8f", 0, 0.0287, 0.0906], ["Si", "8f", 0, 0.2427, 0.0549], ["Si", "8f", 0, 0.4287, 0.1573]], "relaxed_in": "r²SCAN", "starting_structure": "a calculated one from the Materials Project"}, "values": {"host_band_gap_eV": 1.03, "stable_charges": [1, 0, -1], "transition_levels": [{"charges": "+1/0", "above_valence_band_eV": 0.65, "below_conduction_band_eV": 0.38}, {"charges": "0/-1", "above_valence_band_eV": 0.69, "below_conduction_band_eV": 0.34}], "formation_energy_with_fermi_level_at_valence_band_top_eV": {"+1": 3.04, "0": 3.69, "-1": 4.38}, "formation_energy_with_fermi_level_in_mid_gap_eV": 3.56, "growth_for_these_energies": {"favours_the_defect": "most", "chemical_potentials_from_elements_at_0_K_eV": {"N": -2.25, "Si": 0.0}, "in_equilibrium_with": ["the phases into which the crystal would decompose, in its place", "solid Si₃N₄ from the Materials Project"]}, "unpaired_electrons": {"+1": 0, "0": 1, "-1": 0}}, "measured": ["Measured on Si (Fd-3m): defect level below the conduction band 45 meV, or 0.045 eV (for N, donor, 1s(A1) ground state).", "Measured on Si (Fd-3m): defect level below the conduction band 0.33 eV (for N, donor, off-center substitutional site).", "Measured on Si (Fd-3m): defect level below the conduction band 0.19 eV (for N, donor).", "Measured on Si (Fd-3m): defect level below the conduction band 0.19 eV (for N, donor, off-center substitutional)."], "ground_state": {"method": "r²SCAN", "program": "our DFT code", "energy_above_hull_meV_per_atom": 110, "magnetic_order": "none"}, "notes_on_the_results": {"notes": ["Aligned by the mean electrostatic potential, HSE06's valence-band top lies 0.24 eV below r²SCAN's, and its conduction-band bottom 0.08 eV above r²SCAN's, whose gap is 0.71 eV with the supercell's settings. Unless it is said below, a deep level stays put while those edges move, so its depth changes by that edge's shift.", "At a charge of 0 the electron has a wide orbital made of the band's own states, so that electron's energy is counted from the conduction-band bottom, and moves with it from r²SCAN to HSE06.", "At a charge of +1, it has 4 Si at 1.98 to 2.04 Å, where Si had 4 Si at 2.34 to 2.38 Å. At a charge of 0, with one unpaired electron and 47% of the atoms' spin on two Si and one N, it has 4 Si at 1.97 to 2.07 Å, where Si had 4 Si at 2.34 to 2.38 Å. At a charge of −1, it has 3 Si at 1.83 Å, where Si had 4 Si at 2.34 to 2.38 Å (of which 1 Si is now 2.97 Å away), and lies 0.6 Å off the site.", "These energies put the crystal 110 meV per atom above its competing phases of other formulas, so it is taken as level with them, which narrows the chemical potentials' range or fixes them.", "The following capture's numbers are only for information, and aren't settled, since a carrier has a wide orbital, which so small a cell confines. At a charge of 0 the defect can capture a hole from the valence-band top, which frees 0.65 eV. The atoms then move, by 0.8 amu^½ Å in mass-weighted distance, and give 0.06 eV to phonons, so the emission peaks at 0.59 eV. They relax too little within the cell for the phonons' energy to be told from noise, but by a classical estimate the band is 0.13 eV wide at half its height at 300 K. As it came, that energy is 39 meV, for a Huang–Rhys factor of 1.4, which is only for information. The two states' parabolas cross 1.6 eV up, which is the classical barrier to capture without light. Any error in HSE06's gap passes into these energies.", "N₂ is taken as no richer than at 1000 K and 1 bar, and all else is at 0 K. No growth is in equilibrium with so unstable a crystal. Its own atoms' chemical potentials are on average 0.11 eV higher than those that are used, and one element's may be several times that, which would shift the formation energies, but not the levels.", "The charge 0 is stable by only 0.02 eV, which is within this method's error, so it may not be stable at all. Only the nearest neighbours are listed, so longer bonds may be left out.", "The remaining notes are on the crystal's structure and ground state.", "Another structure of this formula, a measured one (COD 4104917) in space group Fd-3m, lies 110 meV per atom below the crystal.", "At its size, the gap in r²SCAN is typically 20 to 40% too narrow, by our tests, and can be under half the real one."]}, "run_times": {"this_property": ["Our DFT code, r²SCAN single point (12 atoms, 40 k-points): 6 s on 4 vCPUs (AMD EPYC).", "Our DFT code, HSE06 single point with band energies (12 atoms, 96 k-points, bands at 2 k-points): 2.2 min on 16 vCPUs (AMD EPYC).", "Our DFT code, r²SCAN single point with band energies (12 atoms, 96 k-points, bands at 4 k-points): 9 s on 4 vCPUs (AMD EPYC).", "Our DFT code, r²SCAN DFPT Γ-point phonons, permittivity and Born charges with their ground state (12 atoms, 180 k-points, 640-point k-mesh for the density and further k-points of its own for the field's response): 2.1 min on 16 vCPUs (AMD EPYC).", "pydefect, finite-size charge corrections, 13 runs: 2 s each on 4 vCPUs (Intel Xeon), summing to 26 s.", "Its runs, timed or not, include those on the perfect crystal, and any on an element, but not those behind its hull of competing phases."]}}